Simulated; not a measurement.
{"formula": "RbCu2VS4", "space_group": "Ama2", "property": "the gap and the moments in a hybrid functional", "method": {"name": "a hybrid functional, starting from the crystal as relaxed in r²SCAN", "program": "dft", "settings": {"hybrid": "PBE0"}, "run_in": "PBE0", "as_run": ["The DFT code calculated the crystal as relaxed in r²SCAN, with no atom moved, in PBE0, which has 25% exact exchange at every range, with the rest of exchange and correlation from PBE."], "in_general": "Bands and any moments are made self-consistent in the hybrid from the ground state's magnetic order, with atoms held and without spin–orbit coupling. The less a crystal screens, the more exact exchange it needs. In our tests against 125 nonmagnetic solids' measured gaps, HSE06 was mostly nearer where PBE0 gave under 5 eV, which averaged 0.5 too wide. PBE0 was nearer above. Beyond 6.5 eV both fell short. The DFT code gives the levels and the moments, and our own scripts find the band edges among them."}, "notes": ["The DFT code calculated the crystal as relaxed in r²SCAN, with no atom moved, in PBE0, which has 25% exact exchange at every range, with the rest of exchange and correlation from PBE."], "structure": {"cell": {"a": 7.404, "b": 18.397, "c": 5.391}, "sites": [["Rb", "4b", 0.25, 0.1826, 0], ["Cu", "4a", 0, 0, 0.2629], ["Cu", "4b", 0.25, 0.396, 0.2464], ["V", "4b", 0.25, 0.3934, 0.7468], ["S", "4b", 0.25, 0.2991, 0.5096], ["S", "4b", 0.25, 0.4927, 0.5137], ["S", "8c", 0.0095, 0.3942, 0.9814]], "relaxed_in": "r²SCAN", "starting_structure": "a measured one from the Crystallography Open Database"}, "values": {"band_gap_by_PBE0_in_eV": 2.87}, "notes_on_the_results": {"notes": ["Band gap (PBE0): 2.87 eV, indirect, from the zone-boundary point k = (0, 0.5, 0.5) to Γ. The least direct gap is 2.95 eV, at the zone-boundary point k = (0, 0.5, 0.5). r²SCAN's own gap is 1.28 eV, and its least direct gap is 1.39 eV. Here k is in the reciprocal axes of the conventional cell."]}, "run_times": {"this_calculation": ["PBE0 single point with band energies (16 atoms, 48 k-points, bands at 1 k-point): 93 s on 16 vCPUs (Intel Xeon)."]}}